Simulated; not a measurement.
{"material": "amorphous SiO₂/largely crystalline HfO₂ with an oxide layer of 75% Ba and 25% Eu", "family": "dipole layers between amorphous silica and largely crystalline hafnia", "design": {"dopant": "Eu", "codopant": "Ba", "share": 75}, "added_cations_1e14_per_cm2": {"Ba": 5.44, "Eu": 1.81}, "method": "Learned potentials made this structure. NEP89 quenched the two films, and PET-MAD relaxed them, and then, with every mass set to 25 u, melted the middle of the stack at 5000 K, held it at 3200 K for 4.5 ps, cooled it to 1400 K in 9 ps and then to 100 K, and relaxed it. r²SCAN in VASP at 420 eV (PAW, Γ point, dipole correction) then relaxed it for up to 12 steps, towards 0.12 eV/Å. Atoms tagged 0 stayed where the potentials put them, and those tagged 2 moved as one body. A threshold shift is the vacuum step of a blank, which is the same stack with a layer of HfO₂, less this stack's. The learned potential is poor for open 4f shells, so it melted Y in place of Eu, and only the DFT relaxation tells the two apart. There Eu is trivalent, with its 4f electrons held in the core, so their levels are left out of the gap. Our DFT code has no PAW file of Eu, Gd or Yb with 4f in the core, so VASP calculated these cells. The undoped ones are our DFT code's.", "check_against_measurements": "This method missed its check: for six elements, differences between mean shifts were 0.32 V off, where 0.25 was allowed and predicting no change gives 0.44. That supports a large change's direction, and not its size. The other quantities are unchecked. No measured shift was compared for Ba. No measured shift was compared for Eu.", "limits": "There is no silicon channel, gate metal or fixed charge, and the layer was put at the interface by hand. The potentials have no explicit long-range electrostatics. PET-MAD's energies favour large dipoles more than r²SCAN's do, so it probably exaggerates differences between layers. The slab's free faces can set its gap. The melt's height is fixed by an assumed volume for each oxide, which the added thickness mostly repeats.", "note": "This is one small glass. Its step scatters from glass to glass by 0.6 to 1.2 V, depending on the layer, so only the mean of many is a prediction. A state's shares are of its weight inside VASP's PAW spheres, and another division would give other shares.", "zero_of_the_shifts": "The blank only adds HfO₂ to HfO₂, which should shift nothing, yet its vacuum step lies 0.26 ± 0.05 V from that of the stack with no layer, for an unknown cause. So the zero of these shifts is unsure by about that much, and those from the blank were mostly more negative than the measured ones.", "threshold_shift_of_all_cells_V": {"mean": -1.198, "standard_error": 0.086, "cells": 127, "mean_from_the_stack_with_no_layer": -0.934}, "r2SCAN": {"vacuum_step_hafnia_less_silica_eV": -0.223, "slab_gap_eV": 3.969, "highest_filled_state_shares": {"O": 0.94, "Si": 0.0, "Hf": 0.01, "Ba": 0.01, "Eu": 0.04}, "lowest_empty_state_shares": {"O": 0.14, "Si": 0.0, "Hf": 0.86, "Ba": 0.0, "Eu": 0.0}, "threshold_shift_V": -1.321, "largest_force_left_eV_per_angstrom": 0.107, "dopants": {"Ba": {"effective_coordination_number": 5.61, "oxygen_bond_angstrom": 2.686, "share_of_its_oxygens_on_Si": 0.56, "share_of_its_oxygens_on_Hf": 0.5}, "Eu": {"effective_coordination_number": 4.24, "oxygen_bond_angstrom": 2.229, "share_of_its_oxygens_on_Si": 0.44, "share_of_its_oxygens_on_Hf": 0.56}}, "Si_O_Si_bridges": 41, "oxygens_on_one_Si": 16, "O_O_bonds": 0}, "structure_from_the_learned_potentials": {"cell_angstrom": [10.5, 10.5, 30.0], "elements": "O Si Si Si O O O Si O O O O O O O Si O O Si Si O O Si O O Si O O Si O Si O Si O Si O O O Si O O O O O Si Si O O O Si O O O O Si O O Si O O O O O Si O Si O Si Si Si O O O O O Hf O Hf O O Hf Hf Hf Hf Hf O O O Hf O O O O Hf O Hf O O O O O O O O O O O O O Hf O Hf Hf O Hf Hf O O O O Hf Hf O O O Hf O O Hf O Hf Hf Hf O O O Hf O O O O Hf O O O Ba Ba O Ba Eu O O O Ba O Ba O Ba O O Eu", "tags": "11101010011010101100010010001110100001111110111101101010100001010011101011112111111121212122222122121222122212212221111121112221112222112212212111111111111111111", "positions_angstrom": [[1.219, 7.378, 13.937], [7.345, 9.003, 10.687], [2.33, 6.463, 13.23], [6.634, 8.382, 7.7], [4.607, 9.152, 11.779], [3.826, 2.789, 9.015], [10.371, 1.455, 12.425], [9.465, 2.589, 8.468], [0.504, 2.255, 8.004], [3.26, 5.712, 14.362], [0.98, 8.23, 10.59], [0.215, 10.23, 7.962], [8.694, 6.619, 13.513], [9.564, 5.928, 6.281], [6.907, 10.45, 11.378], [0.152, 10.073, 6.326], [0.675, 3.502, 10.742], [4.513, 1.118, 11.031], [8.408, 1.641, 6.031], [4.251, 2.934, 7.476], [5.741, 6.997, 7.702], [3.322, 7.312, 12.266], [5.97, 5.375, 7.623], [7.142, 5.053, 6.559], [7.453, 5.035, 11.627], [5.689, 0.572, 6.293], [8.088, 7.968, 7.157], [10.138, 7.206, 8.591], [0.095, 2.019, 10.966], [4.003, 7.692, 16.002], [6.162, 4.968, 10.686], [8.391, 1.663, 7.666], [4.247, 2.653, 10.59], [6.766, 9.087, 9.142], [2.854, 0.858, 6.339], [1.548, 0.157, 5.667], [4.211, 0.313, 5.623], [1.161, 0.95, 10.195], [10.066, 7.614, 10.207], [2.904, 0.946, 13.966], [5.588, 3.465, 11.024], [0.133, 5.73, 19.697], [3.06, 3.299, 11.462], [4.683, 4.481, 7.176], [8.898, 5.576, 12.307], [5.084, 7.507, 12.165], [1.493, 7.766, 20.929], [9.253, 2.118, 10.014], [3.076, 2.492, 6.414], [4.319, 0.96, 14.695], [8.93, 8.782, 10.522], [6.43, 4.784, 9.059], [9.652, 6.281, 11.022], [9.149, 4.119, 8.072], [4.543, 6.5, 15.032], [2.651, 0.53, 7.949], [2.392, 5.299, 9.714], [9.586, 7.378, 7.058], [9.504, 0.503, 5.633], [8.792, 3.213, 5.632], [6.974, 1.133, 5.443], [6.68, 7.879, 11.619], [6.045, 9.573, 6.788], [5.364, 0.076, 11.948], [5.433, 1.809, 7.33], [8.686, 4.574, 6.578], [4.418, 10.361, 15.911], [1.399, 6.914, 19.493], [1.965, 4.444, 10.95], [1.196, 0.878, 8.583], [4.962, 7.967, 20.861], [10.424, 8.464, 6.16], [5.168, 5.101, 20.17], [8.112, 0.795, 17.026], [2.525, 8.026, 18.695], [8.766, 6.72, 19.022], [10.214, 1.281, 22.742], [3.418, 4.151, 20.316], [6.528, 0.058, 18.924], [8.461, 2.596, 20.864], [3.09, 9.159, 17.011], [10.074, 3.925, 20.403], [10.263, 9.399, 20.385], [6.702, 9.031, 20.39], [6.714, 5.06, 24.131], [0.006, 7.928, 18.907], [4.965, 9.012, 24.495], [10.029, 0.136, 18.607], [4.965, 7.644, 23.025], [3.789, 2.908, 18.724], [3.209, 3.809, 22.545], [6.713, 6.528, 22.736], [10.217, 3.809, 22.548], [10.213, 5.058, 24.134], [3.211, 1.28, 22.74], [8.271, 1.234, 19.01], [4.961, 3.762, 24.495], [1.466, 9.008, 24.497], [6.607, 2.702, 18.78], [10.212, 6.528, 22.74], [7.173, 7.923, 18.722], [1.466, 3.762, 24.507], [1.463, 0.951, 24.557], [8.463, 0.955, 24.556], [8.452, 10.378, 20.54], [8.46, 6.206, 24.554], [6.72, 3.807, 22.548], [4.964, 0.953, 24.549], [3.638, 10.387, 18.579], [4.964, 2.394, 23.024], [6.721, 9.057, 22.542], [3.248, 9.199, 20.412], [1.463, 7.643, 23.022], [1.462, 6.205, 24.555], [8.464, 7.645, 23.023], [9.428, 3.78, 16.637], [9.686, 3.012, 18.591], [4.833, 10.466, 20.834], [1.682, 5.266, 12.343], [1.529, 10.338, 20.475], [10.214, 10.305, 24.128], [9.929, 0.059, 16.558], [2.503, 5.676, 19.544], [4.789, 2.389, 15.289], [3.215, 6.529, 22.74], [6.716, 10.308, 24.127], [10.216, 9.058, 22.541], [5.009, 2.606, 20.959], [6.664, 3.936, 20.475], [8.528, 7.863, 20.899], [1.463, 2.396, 23.031], [8.466, 2.398, 23.029], [3.213, 10.305, 24.126], [8.469, 3.763, 24.506], [9.244, 8.912, 15.726], [8.227, 5.112, 20.118], [3.212, 5.057, 24.132], [6.717, 1.279, 22.737], [7.743, 3.468, 15.708], [4.965, 6.205, 24.557], [8.467, 9.012, 24.498], [4.982, 1.281, 19.378], [3.213, 9.057, 22.54], [1.427, 3.108, 20.671], [1.426, 9.951, 16.501], [1.423, 3.144, 14.054], [1.518, 9.734, 12.631], [9.52, 4.217, 12.877], [6.706, 8.989, 16.401], [5.836, 3.606, 16.65], [10.407, 1.978, 16.007], [0.241, 4.799, 15.646], [5.494, 0.567, 13.501], [7.822, 2.504, 13.154], [5.097, 6.158, 11.044], [3.031, 7.527, 9.404], [5.378, 7.198, 13.767], [1.61, 1.697, 18.36], [5.454, 5.526, 15.894], [8.864, 5.804, 17.236], [9.926, 6.821, 15.183]]}, "structure_after_r2SCAN": {"cell_angstrom": [10.5, 10.5, 30.0], "elements": "O Si Si Si O O O Si O O O O O O O Si O O Si Si O O Si O O Si O O Si O Si O Si O Si O O O Si O O O O O Si Si O O O Si O O O O Si O O Si O O O O O Si O Si O Si Si Si O O O O O Hf O Hf O O Hf Hf Hf Hf Hf O O O Hf O O O O Hf O Hf O O O O O O O O O O O O O Hf O Hf Hf O Hf Hf O O O O Hf Hf O O O Hf O O Hf O Hf Hf Hf O O O Hf O O O O Hf O O O Ba Ba O Ba Eu O O O Ba O Ba O Ba O O Eu", "tags": "11101010011010101100010010001110100001111110111101101010100001010011101011112111111121212122222122121222122212212221111121112221112222112212212111111111111111111", "positions_angstrom": [[1.362, 7.42, 13.812], [7.443, 9.049, 10.638], [2.445, 6.5, 13.075], [6.634, 8.382, 7.7], [4.738, 9.181, 11.638], [3.826, 2.789, 9.015], [10.422, 1.505, 12.407], [9.465, 2.589, 8.468], [0.504, 2.255, 8.004], [3.401, 5.709, 14.163], [1.059, 8.238, 10.556], [0.215, 10.23, 7.962], [8.738, 6.627, 13.459], [9.564, 5.928, 6.281], [7.013, 10.51, 11.286], [0.152, 10.073, 6.326], [0.727, 3.527, 10.638], [4.567, 1.137, 10.95], [8.408, 1.641, 6.031], [4.251, 2.934, 7.476], [5.741, 6.997, 7.702], [3.431, 7.364, 12.128], [5.97, 5.375, 7.623], [7.142, 5.053, 6.559], [7.517, 5.028, 11.593], [5.689, 0.572, 6.293], [8.088, 7.968, 7.157], [10.138, 7.206, 8.591], [0.13, 2.063, 10.944], [3.993, 7.775, 15.727], [6.215, 4.97, 10.677], [8.391, 1.663, 7.666], [4.28, 2.676, 10.573], [6.766, 9.087, 9.142], [2.854, 0.858, 6.339], [1.548, 0.157, 5.667], [4.211, 0.313, 5.623], [1.172, 0.959, 10.189], [10.131, 7.65, 10.181], [3.012, 0.929, 13.777], [5.612, 3.487, 11.026], [0.312, 5.791, 19.419], [3.085, 3.341, 11.417], [4.683, 4.481, 7.176], [8.957, 5.585, 12.256], [5.198, 7.562, 12.053], [1.671, 7.819, 20.588], [9.268, 2.141, 10.019], [3.076, 2.492, 6.414], [4.422, 1.017, 14.512], [9.025, 8.853, 10.446], [6.43, 4.784, 9.059], [9.684, 6.327, 10.984], [9.149, 4.119, 8.072], [4.623, 6.561, 14.866], [2.651, 0.53, 7.949], [2.469, 5.314, 9.59], [9.586, 7.378, 7.058], [9.504, 0.503, 5.633], [8.792, 3.213, 5.632], [6.974, 1.133, 5.443], [6.812, 7.911, 11.569], [6.045, 9.573, 6.788], [5.461, 0.112, 11.83], [5.433, 1.809, 7.33], [8.686, 4.574, 6.578], [4.585, 10.441, 15.733], [1.581, 6.959, 19.154], [2.012, 4.482, 10.831], [1.196, 0.878, 8.583], [5.153, 8.034, 20.505], [10.424, 8.464, 6.16], [5.378, 5.115, 19.718], [8.256, 0.811, 16.748], [2.7, 8.095, 18.385], [8.943, 6.767, 18.752], [10.407, 1.348, 22.387], [3.623, 4.214, 19.957], [6.696, 0.102, 18.646], [8.656, 2.643, 20.538], [3.211, 9.254, 16.752], [10.264, 3.986, 20.084], [10.453, 9.444, 20.045], [6.896, 9.079, 20.052], [6.907, 5.126, 23.775], [0.18, 7.964, 18.544], [5.158, 9.078, 24.14], [10.204, 0.188, 18.305], [5.158, 7.71, 22.669], [3.994, 2.96, 18.373], [3.402, 3.876, 22.189], [6.907, 6.594, 22.381], [10.41, 3.876, 22.192], [10.406, 5.125, 23.778], [3.405, 1.347, 22.384], [8.445, 1.264, 18.728], [5.154, 3.829, 24.14], [1.659, 9.075, 24.141], [6.81, 2.711, 18.514], [10.406, 6.595, 22.385], [7.402, 8.004, 18.383], [1.659, 3.828, 24.152], [1.656, 1.018, 24.202], [8.657, 1.022, 24.201], [8.642, 10.412, 20.23], [8.653, 6.273, 24.199], [6.914, 3.874, 22.192], [5.158, 1.02, 24.194], [3.789, 10.466, 18.309], [5.157, 2.46, 22.668], [6.914, 9.124, 22.186], [3.434, 9.262, 20.093], [1.656, 7.71, 22.667], [1.656, 6.272, 24.199], [8.657, 7.712, 22.667], [9.557, 3.809, 16.394], [9.861, 3.045, 18.298], [4.993, 10.537, 20.543], [1.734, 5.345, 12.193], [1.699, 10.385, 20.15], [10.407, 10.372, 23.772], [10.063, 0.134, 16.265], [2.685, 5.719, 19.175], [4.8, 2.495, 15.052], [3.408, 6.596, 22.385], [6.909, 10.375, 23.771], [10.409, 9.124, 22.185], [5.181, 2.682, 20.622], [6.861, 3.977, 20.149], [8.724, 7.909, 20.56], [1.656, 2.463, 22.676], [8.659, 2.464, 22.674], [3.406, 10.371, 23.771], [8.662, 3.83, 24.151], [9.389, 9.053, 15.349], [8.422, 5.147, 19.812], [3.406, 5.124, 23.776], [6.91, 1.346, 22.382], [7.829, 3.502, 15.54], [5.158, 6.272, 24.202], [8.66, 9.078, 24.142], [5.161, 1.315, 19.085], [3.406, 9.123, 22.184], [1.628, 3.183, 20.313], [1.562, 10.039, 16.209], [1.612, 3.194, 13.919], [1.467, 9.775, 12.627], [9.63, 4.236, 12.786], [6.858, 8.998, 16.035], [5.866, 3.699, 16.499], [10.509, 2.029, 15.71], [0.454, 4.805, 15.516], [5.619, 0.604, 13.376], [7.919, 2.499, 13.115], [5.199, 6.208, 10.969], [3.123, 7.58, 9.383], [5.49, 7.269, 13.647], [1.776, 1.763, 18.055], [5.565, 5.69, 15.79], [8.987, 5.802, 17.0], [10.077, 6.866, 15.086]]}, "run_times": ["melt and quench of 2 cells with the learned potential PET-MAD, 64 runs (161 atoms): 1,944 to 5,264 s each on 4 vCPUs (AMD EPYC, Intel Xeon).", "r²SCAN relaxation in VASP, 128 runs (161 atoms): 1,142 to 6,429 s each on 16 vCPUs (AMD EPYC, Intel Xeon).", "HSE06 single point in VASP, 4 runs (161 atoms): 1,401 to 2,580 s each on 16 vCPUs (AMD EPYC)."]}